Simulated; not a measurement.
{"formula": "MgHf2Zr", "space_group": "P4mm", "property": "orbital make-up of the electronic states", "method": {"name": "r²SCAN, with Löwdin's projections of the states", "program": "our DFT code", "known_error": "In our tests on 61 crystals, our DFT code and VASP agreed within 0.05 eV on a centre and 1 point on a share nine times in ten, but another choice of orbitals often changes a share by 10 to 60% of itself, and typically moves a centre by 0.1 eV, or by 0.3 for an early metal's d and 0.7 for a metal's p."}, "notes": ["Our DFT code projects the states on free atoms' orbitals, made orthogonal by Löwdin's method, and our own script averages over energy, so counts and shares are approximate.", "A shell's centre is the mean energy of the middle 80% of its filled states, over all its element's atoms, and its marks are the means around their 10% and 90% points. Its count includes its share of the bonds, so a formally empty shell has one too.", "Energies are from the Fermi level, and states are counted down to −17 eV. A shell may have gaps between its marks, so its centre is a mean and needn't be a level. Weight in a distant band can pull a mark far out, and the centre too.", "Densities of states are of both spins, and are converged to about 5%, except beside narrow peaks and in dips. Those at the Fermi level are averaged over about 0.1 eV, so beside a steep edge they take in its tail.", "The rest of the states lies in shells that aren't named, such as most elements' outer s, or in no orbital, as between the atoms. Most metals' empty p shells aren't projected on, so their neighbours' counts and shares take in part of that weight.", "These states are calculated without spin–orbit coupling, which would split Hf 5d."], "structure": {"cell": {"a": 3.128, "c": 9.247}, "sites": [["Mg", "1a", 0, 0, 0], ["Hf", "1a", 0, 0, 0.4928], ["Hf", "1b", 0.5, 0.5, 0.2595], ["Zr", "1b", 0.5, 0.5, 0.7368]], "relaxed_in": "r²SCAN", "starting_structure": "a calculated one from the Open Quantum Materials Database"}, "values": {"filled_shells": {"Hf 5d": {"electrons_per_atom": 3.1, "centre_eV": -1.57, "lower_mark_eV": -3.2, "upper_mark_eV": -0.4}, "Zr 4d": {"electrons_per_atom": 3.3, "centre_eV": -1.29, "lower_mark_eV": -2.9, "upper_mark_eV": -0.3}}, "states_at_the_fermi_level_per_eV_per_atom": 0.95, "mean_states_per_eV_per_atom_in_ranges_from_the_fermi_level": {"−1.5 to 0 eV": 0.99, "−0.3 to 0 eV": 0.88, "0 to 0.3 eV": 0.87, "0 to 1.5 eV": 0.95}, "shares_at_the_fermi_level_percent": {"Hf 5d": 42, "Zr 4d": 34, "the rest": 24}, "states_at_the_fermi_level_per_eV_per_atom_of_its_element": {"Hf 5d": 0.81, "Zr 4d": 1.31}}, "ground_state": {"method": "r²SCAN", "program": "our DFT code", "energy_above_hull_meV_per_atom": 40, "magnetic_order": "none"}, "notes_on_the_results": {"notes": ["Within 1.5 eV of the Fermi level the density of states, per eV and atom and averaged over about 0.1 eV, is highest (1.51) at +0.90 eV. Within 1.5 eV of the Fermi level it is lowest (0.39) at +0.50 eV."]}, "run_times": {"this_property": ["Our DFT code, r²SCAN single point with density of states (4 atoms, 484 k-points, 3,087-point k-mesh for the density of states): 45 s on 4 vCPUs (AMD EPYC)."]}}